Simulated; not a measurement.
{"series": "Loss of a proton from Ru(III) with 2 × L, at a net charge of −1", "what_changes": "the ligand L", "about": "These values are gathered from the members' own records, and the series may have further members that aren't given here. A pair of members is compared in the methods that have both. The methods disagree on it if two put it in opposite orders, each by more than any stated margin, and it's otherwise too close to tell if one is within that margin. Signs are counted likewise. A percentage is null where the mean size is within the margin. Agreement between methods doesn't show that they're right.", "quantities": [{"quantity": "pKa, with 12 outer waters", "methods_and_checks": ["Single points in def2-TZVPD and SMD water, with any CCSD(T) in a local approximation (DLPNO) and near its basis limit, on B3LYP-D4's structures and vibrations of the lowest forms that a learned potential proposed, at 25 °C. Any CCSD(T) has ωB97M-V's outer waters. All methods share their arrangements, which scatter by about 6 kJ/mol a solute, so small differences between members may be chance. Against 183 pKa values of complexes and oxoacids that were measured, or follow from measured constants, ωB97M-V's values with 12 outer waters were 1.6 powers of ten off on average (26% of their mean size), with a mean error of −0.3. The other methods' average misses were: PBE0-D3(BJ) 2.2, r²SCAN-D4 2.6, CCSD(T) 2.1 (on 81). Between like-charged cases that differ only in the ion or the ligand, the 1548 changes were off by 55% of their measured mean size, and 90% of the 1221 of a power of ten or more had the right sign. Within one oxidation state, the 563 changes were off by 80% of their measured mean size, and 85% of the 362 of a power of ten or more had the right sign. The check of ωB97M-V, whose marks were 2 powers of ten, 50% and 85%, was missed. "], "members": [{"member": "catecholate", "note": "[Ru(C₆H₄O₂)₂(H₂O)₂]⁻ ⇌ [Ru(C₆H₄O₂)₂(OH)(H₂O)]²⁻ + H⁺.", "ωB97M-V": 8.7, "PBE0-D3(BJ)": 7.7, "r²SCAN-D4": 6.5}, {"member": "malonate", "note": "[Ru(C₃H₂O₄)₂(H₂O)₂]⁻ ⇌ [Ru(C₃H₂O₄)₂(OH)(H₂O)]²⁻ + H⁺.", "ωB97M-V": 7.3, "PBE0-D3(BJ)": 7.3, "r²SCAN-D4": 6.2}, {"member": "oxalate", "note": "[Ru(C₂O₄)₂(H₂O)₂]⁻ ⇌ [Ru(C₂O₄)₂(OH)(H₂O)]²⁻ + H⁺.", "ωB97M-V": 7.9, "PBE0-D3(BJ)": 6.9, "r²SCAN-D4": 6.6}, {"member": "sulfate", "note": "[Ru(SO₄)₂(H₂O)₄]⁻ ⇌ [Ru(SO₄)₂(OH)(H₂O)₃]²⁻ + H⁺.", "ωB97M-V": 6.9, "PBE0-D3(BJ)": 5.9, "r²SCAN-D4": 6.0}], "agreement": {"margin": 0.5, "all methods": {"on_each_member's_sign": {"agree": 4, "disagree": 0}, "on_each_pair's_order": {"agree": 1, "disagree": 0, "too_close_to_tell": 5}}, "PBE0-D3(BJ) against ωB97M-V": {"on_each_member's_sign": {"agree": 4, "disagree": 0}, "on_each_pair's_order": {"agree": 3, "disagree": 0, "too_close_to_tell": 3}, "mean_difference": -0.75, "mean_absolute_difference_as_percent_of_the_mean_size": 9.7, "mean_absolute_difference_in_changes_between_members_as_percent_of_their_mean_size": 50.0}, "r²SCAN-D4 against ωB97M-V": {"on_each_member's_sign": {"agree": 4, "disagree": 0}, "on_each_pair's_order": {"agree": 1, "disagree": 0, "too_close_to_tell": 5}, "mean_difference": -1.38, "mean_absolute_difference_as_percent_of_the_mean_size": 17.9, "mean_absolute_difference_in_changes_between_members_as_percent_of_their_mean_size": 68.3}}}, {"quantity": "pKa, with no outer waters", "methods_and_checks": ["Single points in def2-TZVPD and SMD water, with any CCSD(T) in a local approximation (DLPNO) and near its basis limit, on B3LYP-D4's structures and vibrations of the lowest forms that a learned potential proposed, at 25 °C. Each species' form was chosen by ωB97M-V, allowing for outer waters, and so needn't be its lowest without them, or in another method. Against 184 pKa values of complexes and oxoacids that were measured, or follow from measured constants, ωB97M-V's values with no outer waters were 3.7 powers of ten off on average (61% of their mean size), with a mean error of −1.6. The other methods' average misses were: PBE0-D3(BJ) 3.7, r²SCAN-D4 3.6, LC-ωPBE-D3(BJ) 3.8, CCSD(T) 4.3 (on 98). Between like-charged cases that differ only in the ion or the ligand, the 1583 changes were off by 91% of their measured mean size, and 87% of the 1256 of a power of ten or more had the right sign. Within one oxidation state, the 564 changes were off by 118% of their measured mean size, and 85% of the 363 of a power of ten or more had the right sign. The check of ωB97M-V, whose marks were 2 powers of ten, 50% and 85%, was missed. "], "members": [{"member": "catecholate", "note": "[Ru(C₆H₄O₂)₂(H₂O)₂]⁻ ⇌ [Ru(C₆H₄O₂)₂(OH)(H₂O)]²⁻ + H⁺.", "ωB97M-V": 9.9, "PBE0-D3(BJ)": 12.3, "r²SCAN-D4": 10.8, "LC-ωPBE-D3(BJ)": 12.5}, {"member": "malonate", "note": "[Ru(C₃H₂O₄)₂(H₂O)₂]⁻ ⇌ [Ru(C₃H₂O₄)₂(OH)(H₂O)]²⁻ + H⁺.", "ωB97M-V": 4.7, "PBE0-D3(BJ)": 7.3, "r²SCAN-D4": 5.4, "LC-ωPBE-D3(BJ)": 7.4}, {"member": "oxalate", "note": "[Ru(C₂O₄)₂(H₂O)₂]⁻ ⇌ [Ru(C₂O₄)₂(OH)(H₂O)]²⁻ + H⁺.", "ωB97M-V": 3.3, "PBE0-D3(BJ)": 5.9, "r²SCAN-D4": 4.0, "LC-ωPBE-D3(BJ)": 6.2}, {"member": "sulfate", "note": "[Ru(SO₄)₂(H₂O)₄]⁻ ⇌ [Ru(SO₄)₂(OH)(H₂O)₃]²⁻ + H⁺.", "ωB97M-V": 1.8, "PBE0-D3(BJ)": 4.8, "r²SCAN-D4": 3.6, "LC-ωPBE-D3(BJ)": 4.8}], "agreement": {"margin": 0.5, "all methods": {"on_each_member's_sign": {"agree": 4, "disagree": 0}, "on_each_pair's_order": {"agree": 5, "disagree": 0, "too_close_to_tell": 1}}, "PBE0-D3(BJ) against ωB97M-V": {"on_each_member's_sign": {"agree": 4, "disagree": 0}, "on_each_pair's_order": {"agree": 6, "disagree": 0}, "mean_difference": 2.65, "mean_absolute_difference_as_percent_of_the_mean_size": 53.8, "mean_absolute_difference_in_changes_between_members_as_percent_of_their_mean_size": 7.0}, "r²SCAN-D4 against ωB97M-V": {"on_each_member's_sign": {"agree": 4, "disagree": 0}, "on_each_pair's_order": {"agree": 5, "disagree": 0, "too_close_to_tell": 1}, "mean_difference": 1.03, "mean_absolute_difference_as_percent_of_the_mean_size": 20.8, "mean_absolute_difference_in_changes_between_members_as_percent_of_their_mean_size": 13.6}, "LC-ωPBE-D3(BJ) against ωB97M-V": {"on_each_member's_sign": {"agree": 4, "disagree": 0}, "on_each_pair's_order": {"agree": 6, "disagree": 0}, "mean_difference": 2.8, "mean_absolute_difference_as_percent_of_the_mean_size": 56.9, "mean_absolute_difference_in_changes_between_members_as_percent_of_their_mean_size": 5.4}}}]}